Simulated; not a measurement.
{"formula": "ZrP2S8", "space_group": "P-4n2", "property": "surface energy and band edges", "of": {"face": "(0 0 1)", "termination": "S, with half a plane of S at 1.20 Å, P at 1.73 Å and S at 2.61 Å beneath it as cut"}, "method": {"name": "r²SCAN+rVV10 on a slab, with HSE06 for the band edges that are marked so", "program": "dft", "known_error": "In our tests on ten faces, ionisation energies were on average 0.4 eV off in HSE06 and 0.8 in r²SCAN, and up to 1.1 and 1.7 too low (MgO), and seven faces' affinities 0.3 and 0.4 eV off on average, and up to 0.9 and 1.2; the surface energy is untested."}, "notes": ["The cut isn't flat, but goes round some atoms.", "The cut breaks 2.6 P–S (2.13 Å) bonds per nm², for the two new faces together.", "The slab is bare and stoichiometric. A learned potential (PET-OMat) chose its cut and starting positions, from which r²SCAN+rVV10 relaxed it, with its middle held. A reconstruction may have been missed.", "The remaining notes are on the crystal's structure and ground state.", "The gap in r²SCAN+rVV10 is typically 20 to 30% too narrow, by our tests."], "structure": {"cell": {"a": 12.437, "c": 7.184}, "sites": [["Zr", "4f", 0.0958, 0.4042, 0.25], ["P", "8i", 0.0743, 0.168, 0.0764], ["S", "8i", 0.0055, 0.7834, 0.3007], ["S", "8i", 0.0197, 0.8572, 0.8359], ["S", "8i", 0.0567, 0.5606, 0.4906], ["S", "8i", 0.1848, 0.2746, -0.0044]], "relaxed_in": "r²SCAN+rVV10", "starting_structure": "a guess, made by putting other elements into another crystal's structure, and relaxing or resizing it with learned potentials", "slab": {"atoms": 132, "thickness_A": 21.6, "surface_cell": {"a": 12.44, "b": 12.44, "gamma": 90.0}}}, "values": {"surface_energy_J_per_m2": 0.27, "ionisation_energy_eV": 6.3, "electron_affinity_eV": 4.69, "ionisation_energy_hse06_eV": 6.67, "electron_affinity_hse06_eV": 4.42, "gap_at_face_eV": 1.6, "tensile_surface_stress_averaged_over_directions_N_per_m": -0.1, "outer_atoms_move_out_from_slab_middle_A": {"S": 0.12}}, "ground_state": {"method": "r²SCAN+rVV10", "program": "dft", "energy_above_hull_meV_per_atom": 3, "magnetic_order": "none"}, "notes_on_the_results": {"notes": ["Another cut of this face gives 0.22 J/m²."]}, "run_times": {"this_property": ["The learned potential PET-OMat, first guess at the structure, which DFT may not use (44 atoms): 18 s on 4 vCPUs (AMD EPYC).", "The learned potential PET-OMat, screening and relaxations of candidate slabs, 4 runs: from 2.5 min (at most 128 atoms, 1 face) to 11 min (at most 200 atoms, 6 faces) on 16 vCPUs (AMD EPYC), summing to 25 min.", "r²SCAN+rVV10 single point, 17 runs: from 13 s (44 atoms, 16 k-points) to 6.4 min (132 atoms, 20 k-points, cell with vacuum) on 16 vCPUs, summing to 21 min.", "r²SCAN+rVV10 single point (44 atoms, 12 k-points): 52 s on 4 vCPUs (Intel Xeon).", "r²SCAN+rVV10 relaxation in a fixed cell, 8 runs (cell with vacuum): from 45 s (44 atoms, 6 k-points, 7 steps) to 3.2 min (88 atoms, 4 k-points, 9 steps) on 16 vCPUs (Intel Xeon), summing to 15 min.", "r²SCAN+rVV10 single point with band energies, 3 runs (132 atoms, 4 k-points, cell with vacuum): from 3.6 min (bands at 8 k-points) to 4.8 min (bands at 12 k-points) on 16 vCPUs (Intel Xeon), summing to 12 min.", "r²SCAN+rVV10 single point with band energies (44 atoms, 8 k-points, bands at 1 k-point): 34 s on 4 vCPUs (Intel Xeon).", "HSE06 single point (44 atoms, 4 k-points): 28 s on 32 vCPUs (Intel Xeon).", "HSE06 single point, 3 runs (88 atoms, 1 k-point, cell with vacuum): 65 s to 1.7 min each on 16 vCPUs (Intel Xeon), summing to 4.2 min.", "Together these used 21 vCPU-hours.", "These runs were for 6 cuts of its faces together."]}}